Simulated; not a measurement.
{"formula": "Zr2Ni4GaAl", "space_group": "P-3m1", "property": "electric field gradients and quadrupole couplings", "method": {"name": "r²SCAN", "program": "our DFT code", "known_error": "In our tests on 74 crystals, 83 quadrupole couplings of various elements lay typically 10% from the measured ones, and within 25% four times in five, though small ones can be far off."}, "notes": ["The gradients are for atoms at rest. Vzz is the tensor's principal value of largest size. A coupling is the size of eQVzz/h, for the isotope's tabulated quadrupole moment Q (Stone, IAEA, INDC(NDS)-0833, 2021). A site's number counts its element's sites in the structure's order."], "caution": "Some of these results are doubtful; see the notes after them.", "structure": {"cell": {"a": 4.067, "c": 8.053}, "sites": [["Zr", "2d", "1/3", "2/3", 0.2495], ["Ni", "2d", "1/3", "2/3", 0.583], ["Ni", "2d", "1/3", "2/3", 0.9156], ["Ga", "1a", 0, 0, 0], ["Al", "1b", 0, 0, 0.5]], "relaxed_in": "r²SCAN", "starting_structure": "a calculated one from the Open Quantum Materials Database"}, "values": {"sites": {"Zr": {"Vzz_1e21_V_per_m2": -6.06, "asymmetry": 0.0, "isotope": "91Zr", "quadrupole_coupling_size_MHz": 25.8, "highest_NQR_line_MHz": 7.73}, "Ni1": {"Vzz_1e21_V_per_m2": -2.35, "asymmetry": 0.0, "isotope": "61Ni", "quadrupole_coupling_size_MHz": 9.21, "highest_NQR_line_MHz": 4.61}, "Ni2": {"Vzz_1e21_V_per_m2": -2.83, "asymmetry": 0.0, "isotope": "61Ni", "quadrupole_coupling_size_MHz": 11.1, "highest_NQR_line_MHz": 5.55}, "Ga": {"Vzz_1e21_V_per_m2": 10.8, "asymmetry": 0.0, "isotope": "69Ga", "quadrupole_coupling_size_MHz": 44.7, "highest_NQR_line_MHz": 22.4}, "Al": {"Vzz_1e21_V_per_m2": 3.87, "asymmetry": 0.0, "Vzz_axis": "along c", "isotope": "27Al", "quadrupole_coupling_size_MHz": 13.7, "highest_NQR_line_MHz": 4.12}}}, "ground_state": {"method": "r²SCAN", "program": "our DFT code", "energy_above_hull_meV_per_atom": 0, "magnetic_order": "none"}, "notes_on_the_results": {"notes": ["By Löwdin's projections, Al's p orbital along the axis of Vzz holds 0.78 electrons, and the two across it 0.95 each on average. These counts move charge from anions to cations, so they compare only between sites with like neighbours, and to about 0.03 electron. In our tests an imbalance of under 0.2 electron followed the gradient poorly.", "The gradient at Ni1 and Ni2 is less sure than the known error says. In our repeats of gradients over 0.3 × 10²¹ V/m² that passed our other checks, our DFT code's and VASP's sizes differed by over a quarter at 17 of 48 sites of Ni and 12 of 44 of Ir, against 4% of all others.", "At Zr, Ni1, Ni2 and Ga, a coarser mesh of k-points may change the gradient by up to a quarter, or by 0.04 × 10²¹ V/m² where it is small."]}, "run_times": {"this_property": ["Our DFT code, r²SCAN single point with electric field gradients, 2 runs (8 atoms): 13 s (1,944 k-points) and 28 s (4,000 k-points) on 16 vCPUs (AMD EPYC).", "Our DFT code, r²SCAN single point (8 atoms, 882 k-points): 33 s on 4 vCPUs (AMD EPYC).", "Together these used 13 vCPU-minutes."]}}